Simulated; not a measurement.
{"formula": "Sr8MgZn2", "space_group": "C2/m", "property": "relaxed structure and formation energy", "method": {"name": "r²SCAN", "program": "dft", "known_error": "On alloys and other crystals with few anions or none in our tests, it missed measured formation enthalpies by 0.05 eV per atom and volumes by 1.5% on average. Its competing phases and elements may have used any of our builds. Put on one zero, their energies agreed within 0.13 meV per atom in nine of ten, but about one magnetic run in fifty ended in another state."}, "notes": ["A learned potential took the relaxation's first steps, and DFT finished it. No distortion of lower symmetry was looked for, except any that an order of spins or orbitals brings, so the crystal may be unstable against one.", "The hull is built from a list of measured and predicted phases of these elements, in the same method. Most of those were relaxed by a learned potential and then loosely by DFT, which in a few left the potential's cell as it was.", "The states at the Fermi level are averaged over about 0.1 eV.", "A label such as Sr1 counts that element's sites, in the structure's order.", "The formation energy is relative to fcc Sr (ferromagnetic in r²SCAN, unlike the real metal; the moments lower that metal by about 8 meV per Sr atom), hcp Mg and hcp Zn.", "Our list of phases has no other structure of this formula, so none was compared.", "r²SCAN can give a metal moments that are too large, or that the real one lacks, and can choose the wrong order."], "caution": "Some of these results are doubtful; see the notes after them.", "structure": {"cell": {"a": 10.31, "b": 15.125, "c": 6.317, "beta": 104.47}, "sites": [["Sr", "4g", 0, 0.2439, 0], ["Sr", "4i", 0.377, 0, 0.2003], ["Sr", "8j", 0.1951, 0.1309, 0.5882], ["Mg", "2a", 0, 0, 0], ["Zn", "4h", 0, 0.3158, 0.5]], "relaxed_in": "r²SCAN", "before_relaxation": {"source": "a calculated one from the Alexandria database", "space_group": "C2/m", "cell": {"a": 10.259, "b": 15.055, "c": 6.378, "beta": 105.46}, "sites": [["Sr", "4g", 0, 0.2412, 0], ["Sr", "4i", 0.3764, 0, 0.1944], ["Sr", "8j", 0.1961, 0.13, 0.5881], ["Mg", "2a", 0, 0, 0], ["Zn", "4h", 0, 0.3153, 0.5]]}}, "values": {"formation_energy_eV_per_atom": -0.025, "energy_above_hull_meV_per_atom": 63, "cohesive_energy_eV_per_atom": 1.75, "band_gap_eV": 0.0, "states_at_fermi_level_per_eV_per_atom": 0.71, "unenhanced_sommerfeld_coefficient_mJ_per_K2_per_mol_of_atoms": 1.68, "density_g_per_cm3": 2.98, "volume_Å3_per_atom": 43.35, "magnetic_order": "antiferromagnetic", "kind_of_order_is_decided_in_this_method": true, "net_moment_μB_per_formula_unit": 0.0, "dimensions_of_bonding": 3, "is_polar": false, "nearest_neighbours_Å": {"Sr–Zn": 3.34, "Sr–Mg": 3.69}, "neighbours": {"Sr1": "2 Zn at 3.34 Å (142° apart), 1 Mg at 3.69 Å and 8 Sr at 4.02 to 4.36 Å", "Sr2": "2 Zn at 3.43 Å (109° apart), 1 Mg at 3.78 Å and 8 Sr at 3.97 to 4.36 Å", "Sr3": "2 Zn at 3.41 and 3.42 Å (108° apart), 8 Sr at 3.90 to 4.33 Å and 2 Mg at 4.16 and 4.25 Å", "Mg": "12 Sr at 3.69 to 4.25 Å [cuboctahedron]", "Zn": "8 Sr at 3.34 to 3.43 Å [square antiprism]"}, "lowest_mixture_of_other_formulas": [{"formula": "Sr", "share_of_atoms": 0.5}, {"formula": "SrZn", "space_group": "Pnma", "share_of_atoms": 0.364, "formation_energy_eV_per_atom": -0.201, "structure_is_from": "the Materials Project"}, {"formula": "SrMg2", "space_group": "P6_3/mmc", "share_of_atoms": 0.136, "formation_energy_eV_per_atom": -0.111, "structure_is_from": "the Materials Project"}], "energy_above_that_mixture_meV_per_atom": 63}, "notes_on_the_results": {"notes": ["In a separate calculation of its elastic constants at 0 K, a strain lowered the structure's energy, so it came out mechanically unstable. These values are for it undistorted."]}, "run_times": {"relaxation_and_ground_state": ["The learned potential PET-MAD, first guess at the structure, which DFT may not use (11 atoms): 12 s on 4 vCPUs (AMD EPYC).", "r²SCAN single point, 2 runs (11 atoms): 17 s (80 k-points, light settings) and 44 s (24 k-points, spin-polarised) on 4 vCPUs (AMD EPYC).", "r²SCAN single point, 14 runs (spin-polarised, light settings): from 19 s (11 atoms, 80 k-points) to 96 s (22 atoms, 48 k-points) on 16 vCPUs (AMD EPYC), summing to 9.7 min.", "r²SCAN relaxation, 4 runs (spin-polarised): from 61 s (11 atoms, 200 k-points, 2 steps) to 88 s (22 atoms, 45 k-points, 5 steps) on 16 vCPUs (AMD EPYC), summing to 4.9 min.", "r²SCAN single point with band energies (22 atoms, 100 k-points, bands at 108 k-points, spin-polarised): 2.5 min on 16 vCPUs (AMD EPYC).", "Together these used 4.6 vCPU-hours."]}}